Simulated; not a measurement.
{"formula": "Cu5Sn4", "space_group": "P2_1/c", "property": "electric field gradients and quadrupole couplings", "method": {"name": "r²SCAN", "program": "dft", "known_error": "In our tests on 74 crystals, 83 quadrupole couplings of various elements lay typically 10% from the measured ones, and within 25% four times in five, though small ones can be far off."}, "notes": ["The gradients are for atoms at rest. Vzz is the tensor's principal value of largest size. A coupling is the size of eQVzz/h, for the isotope's tabulated quadrupole moment Q (Stone, IAEA, INDC(NDS)-0833, 2021). A site's number counts its element's sites in the structure's order.", "Spin–orbit coupling is left out, which can move the gradients at and beside Sn. In our tests it moved some heavy elements' by next to nothing, and Bi's in Bi₂Se₃ by over half.", "The remaining notes are on the crystal's structure and ground state.", "r²SCAN puts grey tin, the reference for Sn, about 0.1 eV per atom too far below white tin, the metal (against the real difference in Mehl et al., arXiv:2010.07168). So a metal's formation energy can be about 0.1 eV too high for each Sn atom, as our fit to measured intermetallics also finds, with a wide scatter. That changes its energy above the hull only where elemental Sn is a competing phase."], "caution": "Some of these results are doubtful; see the notes after them.", "structure": {"cell": {"a": 9.912, "b": 7.306, "c": 9.831, "beta": 118.03}, "sites": [["Cu", "4e", 0.0561, 0.2259, 0.4424], ["Cu", "4e", 0.1895, 0.7454, 0.3129], ["Cu", "4e", 0.192, 0.5889, 0.0625], ["Cu", "4e", 0.315, 0.2261, 0.6838], ["Cu", "4e", 0.4305, 0.7439, 0.5675], ["Sn", "4e", 0.071, 0.0967, 0.7143], ["Sn", "4e", 0.1843, 0.5533, 0.5636], ["Sn", "4e", 0.3239, 0.0859, 0.4235], ["Sn", "4e", 0.4571, 0.5936, 0.3311]], "relaxed_in": "r²SCAN", "starting_structure": "a calculated one from the Materials Project"}, "values": {"sites": {"Cu1": {"Vzz_1e21_V_per_m2": -2.62, "asymmetry": 0.34, "Vzz_axis": "towards a neighbouring Cu", "isotope": "63Cu", "quadrupole_coupling_size_MHz": 14.0, "highest_NQR_line_MHz": 7.11}, "Cu2": {"Vzz_1e21_V_per_m2": -2.67, "asymmetry": 0.67, "Vzz_axis": "towards a neighbouring Cu", "isotope": "63Cu", "quadrupole_coupling_size_MHz": 14.2, "highest_NQR_line_MHz": 7.61}, "Cu3": {"Vzz_1e21_V_per_m2": 0.76, "asymmetry": 0.6, "Vzz_axis": "at 71° to its shortest bond (to Cu)", "isotope": "63Cu", "quadrupole_coupling_size_MHz": 4.02, "highest_NQR_line_MHz": 2.13}, "Cu4": {"Vzz_1e21_V_per_m2": -2.58, "asymmetry": 0.26, "Vzz_axis": "towards a neighbouring Cu", "isotope": "63Cu", "quadrupole_coupling_size_MHz": 13.7, "highest_NQR_line_MHz": 6.95}, "Cu5": {"Vzz_1e21_V_per_m2": -2.53, "asymmetry": 0.6, "Vzz_axis": "towards a neighbouring Cu", "isotope": "63Cu", "quadrupole_coupling_size_MHz": 13.5, "highest_NQR_line_MHz": 7.12}, "Sn1": {"Vzz_1e21_V_per_m2": -8.87, "asymmetry": 0.08}, "Sn2": {"Vzz_1e21_V_per_m2": -12.8, "asymmetry": 0.45}, "Sn3": {"Vzz_1e21_V_per_m2": -12.5, "asymmetry": 0.42}, "Sn4": {"Vzz_1e21_V_per_m2": 3.8, "asymmetry": 0.29}}}, "ground_state": {"method": "r²SCAN", "program": "dft", "energy_above_hull_meV_per_atom": 23, "magnetic_order": "none"}, "notes_on_the_results": {"notes": ["At Cu3, a coarser mesh of k-points changes the gradient by 14%.", "At Cu4, a coarser mesh of k-points changes the gradient by 6%.", "By Löwdin's projections, Cu1's d orbitals hold 9.75 electrons, and dxy + dx²−y² − (dxz + dyz)/2 − dz² is −0.01, with z along the axis of Vzz; Cu2's d orbitals hold 9.75 electrons, and dxy + dx²−y² − (dxz + dyz)/2 − dz² is −0.01, with z along the axis of Vzz; Cu4's d orbitals hold 9.73 electrons, and dxy + dx²−y² − (dxz + dyz)/2 − dz² is −0.01, with z along the axis of Vzz. These counts move charge from anions to cations, so they compare only between sites with like neighbours, and to about 0.03 electron. A positive imbalance makes Vzz more positive, but uneven p orbitals, which aren't counted, often outweigh it.", "At Sn1, Sn2, Sn3 and Sn4, a coarser mesh of k-points may change the gradient by up to a quarter, or by 0.04 × 10²¹ V/m² where it is small."]}, "run_times": {"this_property": ["r²SCAN single point with electric field gradients, 2 runs (36 atoms): 57 s (90 k-points) and 82 s (150 k-points) on 16 vCPUs (AMD EPYC).", "r²SCAN single point (36 atoms, 150 k-points): 2.1 min on 16 vCPUs (AMD EPYC).", "Together these used 70 vCPU-minutes."]}}